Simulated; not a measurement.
{"formula": "BaBi4O6Br2", "space_group": "I4/mmm", "property": "electric field gradients and quadrupole couplings", "method": {"name": "r²SCAN+rVV10", "program": "dft", "known_error": "In our tests on 74 crystals, 83 quadrupole couplings of various elements lay typically 10% from the measured ones, and within 25% four times in five, though small ones can be far off."}, "notes": ["The gradients are for atoms at rest. Vzz is the tensor's principal value of largest size. A coupling is the size of eQVzz/h, for the isotope's tabulated quadrupole moment Q (Stone, IAEA, INDC(NDS)-0833, 2021, and for Bi arXiv:2503.19488). A site's number counts its element's sites in the structure's order. The gradients are calculated with harder PAW data than usual, which can change the gradients at elements other than Bi by about a tenth.", "Spin–orbit coupling is left out, which can move the gradients at and beside Bi. In our tests it moved some heavy elements' by next to nothing, and Bi's in Bi₂Se₃ by over half."], "caution": "Some of these results are doubtful; see the notes after them.", "values": {"sites": {"Ba": {"Vzz_1e21_V_per_m2": -27.6, "asymmetry": 0.0, "isotope": "137Ba", "quadrupole_coupling_size_MHz": 158, "highest_NQR_line_MHz": 78.9}, "Bi1": {"Vzz_1e21_V_per_m2": -17.9, "asymmetry": 0.0, "Vzz_axis": "along c", "isotope": "209Bi", "quadrupole_coupling_size_MHz": 182, "highest_NQR_line_MHz": 30.4}, "Bi2": {"Vzz_1e21_V_per_m2": -27.4, "asymmetry": 0.0, "Vzz_axis": "along c", "isotope": "209Bi", "quadrupole_coupling_size_MHz": 280, "highest_NQR_line_MHz": 46.6}, "O1": {"Vzz_1e21_V_per_m2": -1.19, "asymmetry": 0.0, "isotope": "17O", "quadrupole_coupling_size_MHz": 0.738, "highest_NQR_line_MHz": 0.221}, "O2": {"Vzz_1e21_V_per_m2": 10.5, "asymmetry": 0.78, "isotope": "17O", "quadrupole_coupling_size_MHz": 6.53, "highest_NQR_line_MHz": 1.79}, "Br": {"Vzz_1e21_V_per_m2": -6.18, "asymmetry": 0.0, "isotope": "79Br", "quadrupole_coupling_size_MHz": 46.2, "highest_NQR_line_MHz": 23.1}}}, "structure": {"cell": {"a": 3.965, "c": 32.34}, "sites": [["Ba", "2a", 0, 0, 0], ["Bi", "4e", 0, 0, 0.2878], ["Bi", "4e", 0, 0, 0.4146], ["O", "4d", 0, 0.5, 0.25], ["O", "8g", 0, 0.5, 0.0568], ["Br", "4e", 0, 0, 0.1643]], "relaxed_in": "r²SCAN+rVV10", "starting_structure": "a calculated one from the Materials Project"}, "ground_state": {"method": "r²SCAN+rVV10", "program": "dft", "energy_above_hull_meV_per_atom": 136, "magnetic_order": "none"}, "notes_on_the_results": {"notes": ["By Löwdin's projections, Bi1's p orbital along the axis of Vzz holds 0.64 electrons, and the two across it 0.56 each on average; Bi2's p orbital along the axis of Vzz holds 0.79 electrons, and the two across it 0.56 each on average. These counts move charge from anions to cations, so they compare only between sites with like neighbours, and to about 0.03 electron. In our tests such counts followed large changes of a gradient, but not always those of about 10%.", "At Ba, O1, O2 and Br, a coarser mesh of k-points may change the gradient by up to a quarter, or by 0.04 × 10²¹ V/m² where it is small.", "The remaining notes are on the crystal's structure and ground state.", "The ground state's bands, in r²SCAN+rVV10, touch or overlap only slightly, and that functional can close a real gap.", "Spin–orbit coupling takes the ground state's density of states at the Fermi level from 0.10 to 0.14 per eV per atom."]}, "run_times": {"this_property": ["r²SCAN+rVV10 single point with electric field gradients (13 atoms, 784 k-points, 800 eV cutoff): 54 s on 16 vCPUs (AMD EPYC).", "r²SCAN+rVV10 single point with electric field gradients (13 atoms, 324 k-points, 800 eV cutoff): 1.9 min on 4 vCPUs (AMD EPYC).", "r²SCAN+rVV10 single point (13 atoms, 324 k-points): 37 s on 4 vCPUs (AMD EPYC).", "Together these used 24 vCPU-minutes."]}}